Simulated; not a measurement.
{"formula": "K6CdO4", "space_group": "P6_3mc", "property": "piezoelectric response", "method": {"name": "r²SCAN, from the Berry phases and stresses of strained cells, the Born charges and the vibrations at Γ, at 0 K", "program": "dft", "known_error": "In our tests of r²SCAN on three crystals like wurtzite, d₃₃ was 2 to 20% from the measured one, and a soft crystal's coefficients, or those whose electrons' and atoms' parts largely cancel, can be much further off."}, "notes": ["The coefficients are the independent ones of one domain, in Voigt's notation, with x along a and y in the plane of a and b. e is for a held strain, and d for a free crystal. Both change sign in the inverted crystal.", "The remaining notes are on the crystal's structure and ground state.", "The gap of an oxide of Zn, Cd, In or tetravalent Sn in r²SCAN is often half the real one."], "values": {"largest_longitudinal_e_C_per_m2": 0.24, "largest_longitudinal_d_pC_per_N": 5.8, "largest_shear_d_pC_per_N": 7.7, "size_of_hydrostatic_d_pC_per_N": 0.5, "largest_longitudinal_g_mV_m_per_N": 73.0, "largest_thickness_coupling_k2_percent": 1.2, "largest_shear_thickness_coupling_k2_percent": 1.5, "largest_clamped_film_e31f_C_per_m2": 0.19, "largest_harvesting_figure_GPa": 0.48, "e_C_per_m2": {"e15": 0.1, "e31": 0.1, "e33": -0.24}, "d_pC_per_N": {"d15": 5.4, "d31": 2.6, "d33": -5.8}, "elastic_constants_GPa": {"C11": 62.2, "C12": 31.0, "C13": 25.0, "C33": 64.3, "C44": 17.6}}, "structure": {"cell": {"a": 8.659, "c": 6.617}, "sites": [["K", "6c", 0.1439, 0.8561, 0], ["K", "6c", 0.4634, 0.5366, 0.3311], ["Cd", "2b", "1/3", "2/3", 0.7214], ["O", "2b", "1/3", "2/3", 0.0544], ["O", "6c", 0.192, 0.808, 0.61]], "relaxed_in": "r²SCAN", "starting_structure": "a calculated one from the Materials Project"}, "ground_state": {"method": "r²SCAN", "program": "dft", "energy_above_hull_meV_per_atom": 0, "magnetic_order": "none"}, "notes_on_the_results": {"notes": ["The longitudinal e is largest in size along c, at −0.24 C/m². Of that, −0.08 comes from the electrons with the atoms held, and −0.16 from the atoms' shifts, to which the vibration at 233 cm⁻¹ (83% O and 11% K, by kinetic energy) gives −0.36.", "A plate's most nearly longitudinal thickness vibration has a coupling k² of up to 1.2%, with the plate's normal along c. Along it, the static permittivity with the cell held is 8.7, and the stiffness against stretching is 64 GPa. A shear thickness vibration's k² is up to 1.5%, with the normal along any direction 32° from c. Its motion is along (x, y, z) = (0.87, 0.00, −0.50) if the normal lies between x and z, with an e of 0.15 C/m² in size and a stiffness at zero field of 18.8 GPa. The static permittivity along that normal is 8.9.", "In a film that its substrate holds in the plane, the transverse coefficient e₃₁,f, which is the charge on its faces for a stretch in the plane, is up to 0.19 C/m² in size, with the film's normal along c. With that normal, e₃₁,f is +0.19 C/m² for any stretch in the plane. Of the +0.19, +0.07 comes from the electrons with the atoms held, and +0.12 from the atoms' shifts, to which the vibration at 233 cm⁻¹ (83% O and 11% K, by kinetic energy) gives +0.20. The harvesting figure e₃₁,f²/ε is up to 0.48 GPa, with the normal along c, where the film's relative permittivity is 8.8.", "In size, the largest longitudinal d is 5.8 pC/N, along c. The largest voltage coefficient g of a plate with electrodes on its faces, which is d over the free crystal's permittivity, both along its normal, is 73.0 mV m/N, along c. The largest shear coefficient of any cut is 7.7 pC/N in size, with the field along any direction 31° from c, and the shear in a plane that contains the field. The hydrostatic coefficient, which is the polarisation that an equal pressure on all sides gives, is 0.5 pC/N in size. For a field along the polar axis, in whichever sense gives the larger result, the least of the three principal strain coefficients is −2.6 pC/N."]}, "run_times": {"this_property": ["r²SCAN DFPT Γ-point phonons, permittivity and Born charges with their ground state (22 atoms, 4×4×4 k-mesh, further k-points of its own for the field's response): 1.9 min on 16 vCPUs (Intel Xeon).", "r²SCAN single point with Berry-phase polarisation, 5 runs (22 atoms, 36 k-points): 26 to 41 s each on 4 vCPUs (Intel Xeon), summing to 2.6 min.", "Together these used 40 vCPU-minutes."]}}